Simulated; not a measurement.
{"formula": "Cs3PuBr7", "space_group": "Cm", "property": "refractive index and optical absorption", "method": {"name": "r²SCAN+rVV10 by independent particles, moved to HSE06's gap, without excitons, local fields, phonons or spin–orbit coupling", "program": "dft", "known_error": "We have no test on magnets, and in our tests on 54 other crystals with direct gaps over 1.2 eV, it missed the refractive index measured below the gap by 3% on average."}, "notes": ["Spin–orbit coupling, which is left out, splits a partly filled f shell, and may change the gap and this spectrum markedly.", "The onsets share the error of HSE06's gap. We have no test on such magnets, and in our tests on four magnetic dioxides of actinides HSE06 missed the measured gap by 0.3 eV on average.", "The remaining notes are on the crystal's structure and ground state.", "A partly filled 5f shell has several states in r²SCAN, and a calculation can end in one that is up to 0.1 eV per atom above the lowest, with another gap and another ranking of the magnetic orders.", "r²SCAN puts the filled 5f levels of plutonium too high and the empty ones too low, so the real gap may be much wider than r²SCAN's, as it was by 1.5 to 2 eV in our tests of three dioxides.", "r²SCAN+rVV10 can choose the wrong magnetic order, or give one to a crystal that really has none."], "caution": "Some of these results are doubtful; see the notes after them.", "structure": {"cell": {"a": 9.527, "b": 10.556, "c": 9.561, "beta": 110.22}, "sites": [["Cs", "2a", 0, 0, 0], ["Cs", "4b", 0.0973, 0.2561, 0.5263], ["Pu", "2a", 0.5052, 0, 0.0517], ["Br", "2a", 0.3851, 0, 0.2824], ["Br", "2a", 0.5947, 0, 0.805], ["Br", "2a", 0.8923, 0, 0.6078], ["Br", "4b", 0.2091, 0.3212, 0.2077], ["Br", "4b", 0.3038, 0.1809, 0.9013]], "relaxed_in": "r²SCAN+rVV10", "starting_structure": "a calculated one from the Alexandria database"}, "values": {"refractive_index_at_long_wavelengths": 1.81, "electronic_permittivity": 3.29, "refractive_index_at_589_nm": 1.98, "refractive_index_at_589_nm_by_polarisation": {"at 45° from a": 1.9, "at 4° from b": 1.95, "at 25° from c": 2.08}, "birefringence_at_long_wavelengths": 0.051, "birefringence_at_589_nm": 0.179, "abbe_number": null, "onset_of_direct_absorption_at_1_per_μm_eV": 1.81, "onset_above_band_gap_eV": 0.02, "onset_of_direct_absorption_at_10_per_μm_eV": 4.16, "direct_absorption_at_589_nm_per_μm": 0.81, "efficiency_of_an_ideal_solar_cell_0.5_μm_thick_by_direct_absorption_percent": 22.0}, "ground_state": {"method": "r²SCAN+rVV10", "program": "dft", "energy_above_hull_meV_per_atom": 73, "magnetic_order": "antiferromagnetic"}, "notes_on_the_results": {"notes": ["Every transition is moved up by 0.98 eV, which makes the least direct gap 1.81 eV, as in HSE06. That is also its band gap, to within 0.02 eV.", "The transition across r²SCAN+rVV10's least direct gap is forbidden or nearly so: its Kane energy 2|p|²/m is under 0.01 eV. No transition at that point up to 3.0 eV higher has a mean Kane energy of 1 eV.", "Some polarisation reaches 1 per μm at 1.81 eV, and at 2.12 eV all of them do, a spread of 0.31 eV. The first polarisation lies at 35° from c and the last at 45° from a, 33° apart. In between, the strongest absorption falls back to 0.52 per μm, at 2.08 eV.", "Up to 9 eV, the mean ε₂, smoothed by 0.1 eV, has 7 peaks, of which the lowest in energy and the most prominent are 0.55 at 2.3 eV, 0.93 at 2.9 eV, 1.4 at 4.8 eV and 2.1 at 6.2 eV.", "Light of 589 nm lies above the direct gap, so the index there is the real part of a complex one, which we haven't tested and which can change fast with the wavelength. The mean index doesn't rise from 656 nm to 486, where it is 1.84 and 1.83, so it has no Abbe number.", "Sunlight (AM1.5G) offers 19.8 mA/cm² above the band gap of 1.79 eV, of which a film 500 nm thick on a mirror, with no reflection at its front, absorbs 16.0. With only the radiative loss of a perfect absorber with that gap, a film's efficiency would be 22.0%. That is as uncertain as the absorption near the edge.", "The shift exceeds the gap that it corrects, so the strength of the absorption near the edge is uncertain. Where that absorption is strong, the index is uncertain too, even at long wavelengths. In a magnet one shift for all transitions is crude, and those within an ion's own shell, which colour many such crystals, are missing. With Pu, spin–orbit coupling could lower the edge by anything from almost nothing to about 1.2 eV, and no value from this spectrum is corrected for that. If p, d or f levels of Pu form a band edge, spin–orbit coupling mixes them, which can brighten a weak or forbidden transition, though not one that parity forbids, and can shrink the spread between polarisations. r²SCAN+rVV10 misplaces the f levels of Pu, so the transitions from or to them are unreliable.", "The remaining notes are on the crystal's structure and ground state.", "The crystal's relaxation moved far from the starting structure.", "The ground state's moments on plutonium are the spins alone, without the orbital moments that spin–orbit coupling brings. The real moments on plutonium, and their order, may be quite different, or they may vanish."]}, "run_times": {"this_property": ["HSE06 single point with band energies, 2 runs (22 atoms, 8 k-points, bands at 7 k-points, spin-polarised): 25 to 32 min each on 32 vCPUs (Intel Xeon).", "PBEsol+U single point, 2 runs (22 atoms, 4 k-points, spin-polarised): 32 to 89 s each on 4 vCPUs (Intel Xeon).", "PBEsol+U search for the lowest filling of the orbitals (22 atoms, 4 k-points, spin-polarised, light settings): 7.1 min on 4 vCPUs (Intel Xeon).", "r²SCAN+rVV10 single point with independent-particle optics (22 atoms, 48 k-points, 174 empty bands, k·p interpolation between the k-points, spin-polarised): 49 min on 32 vCPUs (Intel Xeon).", "r²SCAN+rVV10 single point with independent-particle optics (22 atoms, 48 k-points, 1 k-point for the optics, 63 empty bands, spin-polarised): 18 min on 16 vCPUs (Intel Xeon).", "Together these used 62 vCPU-hours."]}}